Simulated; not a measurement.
{"formula": "YTi2Si4", "space_group": "Immm", "property": "orbital make-up of the electronic states", "method": {"name": "r²SCAN, with Löwdin's projections of the states", "program": "our DFT code", "known_error": "In our tests on 61 crystals, our DFT code and VASP agreed within 0.05 eV on a centre and 1 point on a share nine times in ten, but another choice of orbitals often changes a share by 10 to 60% of itself, and typically moves a centre by 0.1 eV, or by 0.3 for an early metal's d and 0.7 for a metal's p."}, "notes": ["Our DFT code projects the states on free atoms' orbitals, made orthogonal by Löwdin's method, and our own script averages over energy, so counts and shares are approximate.", "A shell's centre is the mean energy of the middle 80% of its filled states, over all its element's atoms, and its marks are the means around their 10% and 90% points. Its count includes its share of the bonds, so a formally empty shell has one too.", "Energies are from the Fermi level, and states are counted down to −17 eV. A shell may have gaps between its marks, so its centre is a mean and needn't be a level. Weight in a distant band can pull a mark far out, and the centre too.", "Densities of states are of both spins, and are converged to about 5%, except beside narrow peaks and in dips. Those at the Fermi level are averaged over about 0.1 eV, so beside a steep edge they take in its tail.", "The rest of the states lies in shells that aren't named, such as most elements' outer s, or in no orbital, as between the atoms. Most metals' empty p shells aren't projected on, so their neighbours' counts and shares take in part of that weight.", "The d shell of Y is wide enough to take in part of the neighbours' states, so its weight in the filled states and at the Fermi level can be too high."], "values": {"filled_shells": {"Y 4d": {"electrons_per_atom": 2.5, "centre_eV": -3.3, "lower_mark_eV": -9.3, "upper_mark_eV": -0.7}, "Ti 3d": {"electrons_per_atom": 3.1, "centre_eV": -2.02, "lower_mark_eV": -5.4, "upper_mark_eV": -0.4}, "Si 3p": {"electrons_per_atom": 3.0, "centre_eV": -4.26, "lower_mark_eV": -8.5, "upper_mark_eV": -1.7}}, "states_at_the_fermi_level_per_eV_per_atom": 0.47, "mean_states_per_eV_per_atom_in_ranges_from_the_fermi_level": {"−1.5 to 0 eV": 0.44, "−0.3 to 0 eV": 0.39, "0 to 0.3 eV": 0.5, "0 to 1.5 eV": 0.77}, "shares_at_the_fermi_level_percent": {"Ti 3d": 64, "Si 3p": 17, "Y 4d": 11, "the rest": 8}, "states_at_the_fermi_level_per_eV_per_atom_of_its_element": {"Y 4d": 0.36, "Ti 3d": 1.06, "Si 3p": 0.14}}, "structure": {"cell": {"a": 3.77, "b": 3.775, "c": 16.272}, "sites": [["Y", "2a", 0, 0, 0], ["Ti", "4j", 0.5, 0, 0.1846], ["Si", "4i", 0, 0, 0.4275], ["Si", "4j", 0.5, 0, 0.3393]], "relaxed_in": "r²SCAN", "starting_structure": "a calculated one from the Alexandria database"}, "ground_state": {"method": "r²SCAN", "program": "our DFT code", "energy_above_hull_meV_per_atom": 102, "magnetic_order": "none"}, "notes_on_the_results": {"notes": ["Within 1.5 eV of the Fermi level the density of states, per eV and atom and averaged over about 0.1 eV, is highest (1.04) at +0.85 eV. Within 1.5 eV of the Fermi level it is lowest (0.29) at −0.70 eV."]}, "run_times": {"this_property": ["Our DFT code, r²SCAN single point with density of states (7 atoms, 10×10×10 k-mesh, 18×18×18 k-mesh for the density of states): 15 s on 16 vCPUs (AMD EPYC)."]}}